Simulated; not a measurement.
{"formula": "CsNaRuF6", "space_group": "P312", "property": "effective masses", "method": {"name": "r²SCAN without spin–orbit coupling or phonons, as the bare bands' conductivity masses, averaged over each edge's carriers at 300 K", "program": "The DFT code and BoltzTraP2 26.3.1"}, "notes": ["A carrier's mass is the harmonic mean over directions.", "The distance to the next band is the least at one k-point, among the states within 0.1 eV of the edge.", "A density-of-states mass is that of one band with both spins which would hold as many carriers.", "The moments are held in their order, which a real crystal may have lost at 300 K. Another order, even of nearly the same energy, can halve or double a heavy mass.", "Values are capped at 50 mₑ. A heavier mass is only rough, and the interpolation's noise can make it far too light.", "Coordinates of k are in the reciprocal axes of the conventional cell.", "The remaining notes are on the crystal's structure and ground state.", "r²SCAN can choose the wrong magnetic order, or give one to a crystal that really has none."], "caution": "Some of these results are doubtful; see the notes after them.", "values": {"electron_mass_mₑ": "over 50", "electron_masses_by_direction_mₑ": {"in the ab plane": "over 50", "along c": "over 50"}, "electron_density_of_states_mass_mₑ": 25, "effective_density_of_conduction_states_at_300_K_per_cm3": 3.2e+21, "conduction_bottom_at": "M", "distance_to_the_next_conduction_band_of_its_spin_eV": 0.0, "distance_to_the_conduction_bottom_of_the_other_spin_eV": 1.84, "hole_mass_mₑ": "over 50", "hole_masses_by_direction_mₑ": {"in the ab plane": 39, "along c": "over 50"}, "hole_density_of_states_mass_mₑ": 21, "effective_density_of_valence_states_at_300_K_per_cm3": 2.4e+21, "valence_top_at": "near k = (0.67, −0.33, 0.33)", "distance_to_the_next_valence_band_of_its_spin_eV": "over 3", "distance_to_the_valence_top_of_the_other_spin_eV": 0.76}, "structure": {"cell": {"a": 5.753, "c": 6.276}, "sites": [["Cs", "1a", 0, 0, 0], ["Na", "1d", "1/3", "2/3", 0.5], ["Ru", "1f", "2/3", "1/3", 0.5], ["F", "6l", 0.3962, 0.0469, 0.671]], "relaxed_in": "r²SCAN", "starting_structure": "a calculated one from the Alexandria database"}, "ground_state": {"method": "r²SCAN", "program": "dft", "energy_above_hull_meV_per_atom": 29, "magnetic_order": "ferromagnetic", "kind_of_order_is_decided_in_this_method": false}, "notes_on_the_results": {"notes": ["Electrons, whose edge lies at M: 88 mₑ in the ab plane and 60 along c, with a harmonic mean of 76. Their density-of-states mass, that of one band with both spins which would hold as many carriers as all their valleys do, is 25.3 mₑ. At the edge's own wavevector, the next band of its spin lies 0.07 eV higher. Among the states within 0.1 eV of the edge, that vertical distance falls to zero. The other spin's edge lies about 1.84 eV higher.", "Holes, whose edge lies at a point near k = (0.67, −0.33, 0.33): 38.8 mₑ in the ab plane and 590 along c, with a harmonic mean of 56. Their density-of-states mass, that of one band with both spins which would hold as many carriers as all their valleys do, is 20.7 mₑ. At the edge's own wavevector, the next band of its spin lies 3.65 eV lower. Among the states within 0.1 eV of the edge, that vertical distance falls to about 3.45 eV. The other spin's edge lies about 0.76 eV lower.", "The gap of these bands, 0.67 eV, is well under HSE06's, 2.51, so their edges may be other states than the real ones, or have other shapes.", "The remaining notes are on the crystal's structure and ground state.", "The magnetic order is undecided, since the lowest states are too close to rank with confidence.", "Without a U, the gap in r²SCAN of a compound with moments on an open d shell can be several times too narrow.", "The ground state leaves out spin–orbit coupling, which is strong on Ru, and can change or remove the moments, and with them the order and any gap."], "on_the_method": {"known_error": "We have no test on magnets or on bands as narrow as its electrons' and holes', whose masses depend strongly on the functional, and whose real carriers often hop as small polarons."}}, "run_times": {"this_property": ["r²SCAN single point with band energies, 4 runs (9 atoms, 294 k-points, spin-polarised): from 18 s (bands at 44 k-points) to 29 s (bands at 320 k-points) on 16 vCPUs, summing to 90 s.", "r²SCAN single point with band energies (9 atoms, 294 k-points, bands at 1 k-point, spin-polarised): 64 s on 4 vCPUs (Intel Xeon).", "BoltzTraP2, band interpolation and Boltzmann transport (9 atoms, 3 bands, 44 irreducible k-points): 4 s on 4 vCPUs (Intel Xeon).", "Together these used 29 vCPU-minutes."]}}